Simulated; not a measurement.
{"step": "MoO2(acac)* → MoO(acac)* + O*", "abbreviations": {"acac": "acetylacetonate, C5H7O2"}, "face": "Mo(321)", "about": "Part of a network of reactions for the thermal atomic layer deposition of Mo on itself. The slab was cut from the crystal at rev-vdW-DF2's lattice (a = 3.149 Å), and is 8.2 Å thick, with its lowest 45% of atoms held. It has narrow (110) terraces, between close-packed steps. In rev-vdW-DF2's tests of this slab with Cl, CO and an adatom, a finer k-mesh than the energies' moved an energy of adsorption by up to 0.02 eV (0.9%), a wider cell (where the site was the same) by 0.010 eV (0.5%), and more held layers by 0.007 eV (0.4%), where the percentages are of those energies' mean size.", "method": "Plane-wave PAW DFT in our DFT code. rev-vdW-DF2 made the structures and vibrations, from starts that learned potentials proposed, and r²SCAN+rVV10, optB88-vdW and RPBE are single points on those structures. optB88-vdW is close kin to rev-vdW-DF2, so their agreement shows little, and RPBE has no dispersion, so it binds large fragments too weakly. A star marks what is adsorbed. Each fragment is alone in its cell on a clean face, where a film that grows is crowded and rough. Energies are electronic, with no zero-point energy unless they say so. The slab is Mo99, with its lowest 45 atoms held, in a cell of 1.67 nm² by 25 Å, with a dipole correction. Its k-mesh is 2×2 shifted for structures and 2×2 shifted for energies, which are extrapolated from a Gaussian smearing of 0.2 eV. Each energy had a search for lower electronic states. rev-vdW-DF2's also tested for a magnet, and the other methods have spin only where it found one. Wavenumbers are with the slab held still, so by the reduced mass the stretch of a bond to one of its atoms is too low, by up to about half where that atom is much the lighter. Reactants and products are each at their lowest found, and apart, from runs that aren't among those timed here. Atoms count as bonded within 1.22 times the sum of their covalent radii plus 0.1 Å, and hollows of different stacking aren't told apart.", "search": "The learned potential PET-MAD began 18 scans and 40 guesses with the bonds half made, and refined the lowest, which it also tried at 24 other places. Another learned potential climbed from 32 copies of the lowest tops. DFT tried 3 of the lowest paths, and a lower one may exist. Moves between sites and conformers are taken to be faster than the step. One calculator jumped between all these structures, which is the likely cause of any warning on its trajectory's energy.", "known_errors": ["Against 15 barriers of small molecules on Ru, Rh, Ir and NiAl, derived from measurements (three are those of functionals that match molecular beams, one of them RPBE), the mean absolute error was 0.41 eV (46% of the mean size) in rev-vdW-DF2, 0.50 (55%) in r²SCAN+rVV10, 0.35 (39%) in optB88-vdW and 0.16 (18%) in RPBE. On average rev-vdW-DF2 put the 7 from the gas 0.56 eV (77%) too low, the 5 splittings on the surface 0.29 eV (31%) too low and the 3 recombinations 0.28 eV (22%) too high. In rev-vdW-DF2, 29 differences between them of over 0.2 eV (0.87 on average) were 58% off, and 86% had the right sign. So rev-vdW-DF2 missed our pass mark (0.2 eV and 25%, with differences under 50% off and 85% right in sign). RPBE met it. Trends between faces are barely tested. No measured case had a halogen, a precursor or a large ligand, or was on Mo or a silicide.", "In all 26 whole reactions that were checked against tabulated enthalpies (of metal halides, carbonyls and RuO₄), all four methods put the way from the gaseous precursor to the film too far uphill, by a mean 1.6 to 1.9 eV a molecule (47% to 57% of the mean size). Their spread doesn't show this error, and how it's shared among the steps is unknown.", "A random 162 steps were searched again on PET-MAD alone, about three times as hard and from another seed. In rev-vdW-DF2 its top was over 0.1 eV lower (about 14% of a typical barrier) in 24, and that much higher in 11. Only 10 of the lower ones were converged saddles that lead to the products, and those were at most 0.5 eV lower.", "As a test of the program alone, VASP made r²SCAN+rVV10 single points on the same structures for 1099 steps of smaller fragments without spin. Its barriers differed from our DFT code's by a mean 0.004 eV (0.6% of their mean size), and by at most 0.03."], "outcome": "The top is a saddle that was converged on DFT's forces, with a negative curvature along its mode. DFT relaxations from its two sides gave the structures before and after it. Those could stop at 0.05 eV/Å, so either may be a shelf and no true minimum.", "top_above_the_reactants_eV": {"rev-vdW-DF2": 0.28, "r²SCAN+rVV10": 0.32, "optB88-vdW": 0.25, "RPBE": 0.11, "range": "0.21 eV, 88% of their mean size (0.07 eV without RPBE)"}, "reaction_energy_eV": {"rev-vdW-DF2": -0.87, "r²SCAN+rVV10": -0.92, "optB88-vdW": -0.94, "RPBE": -0.99, "range": "0.12 eV, 13% of their mean size (0.07 eV without RPBE)", "signs": "agree"}, "rates": {"about": "By transition-state theory, at kT/h over the highest in free energy of the top and the two sides, with no tunnelling, diffusion or count of equivalent paths. Where two fragments meet, a constant is per site, and is to be multiplied by both coverages. The adsorbate's atoms vibrate harmonically on a rigid slab, with imaginary modes and those under 50 cm⁻¹ raised to that, which understates the entropy of what is loosely bound.", "°C": [200, 300, 400], "forward": {"rev-vdW-DF2_zero_point_change_to_the_top_eV": -0.02, "rev-vdW-DF2_prefactor_over_the_top_at_300_°C_per_s": "6.5e+12", "log10_rate_constant_per_s": {"rev-vdW-DF2": [9.9, 10.5, 10.8], "r²SCAN+rVV10": [9.6, 10.2, 10.6], "optB88-vdW": [10.3, 10.7, 11.1], "RPBE": [11.8, 12.0, 12.1], "range": [2.2, 1.8, 1.5], "range_without_RPBE": [0.7, 0.5, 0.5]}}, "backward": {"rev-vdW-DF2_zero_point_change_to_the_top_eV": -0.05, "rev-vdW-DF2_prefactor_over_the_top_at_300_°C_per_s": "2.1e+12", "log10_rate_constant_per_s": {"rev-vdW-DF2": [0.5, 2.6, 4.0], "r²SCAN+rVV10": [-0.4, 1.9, 3.4], "optB88-vdW": [0.1, 2.2, 3.7], "RPBE": [1.2, 3.1, 4.5], "range": [1.6, 1.2, 1.1], "range_without_RPBE": [0.9, 0.7, 0.6]}}}, "in_rev-vdW-DF2": {"apart": {"MoO2(acac)*": "Mo to 6 Mo; C to 2 Mo (×2); O to 1 Mo (×2); C to 1 Mo (×2); H to 1 Mo; O to 2 Mo; O to 3 Mo", "MoO(acac)*": "Mo to 6 Mo; C to 1 Mo (×2); O to 3 Mo (×2); O to 2 Mo", "O*": "O to 3 Mo"}, "along_the_path": {"before": {"eV_against_the_top_on_the_structures_mesh": -0.27, "parting_Mo1–O17_Å": 2.12, "bonded": "Mo to 6 Mo; C to 2 Mo (×2); O to 1 Mo (×2); C to 1 Mo (×2); H to 1 Mo; O to 2 Mo; O to 3 Mo"}, "top": {"eV_against_the_top_on_the_structures_mesh": 0.0, "parting_Mo1–O17_Å": 2.62, "bonded": "Mo to 6 Mo; C to 1 Mo (×3); O to 1 Mo (×2); C to 3 Mo; H to 1 Mo; O to 2 Mo (×2)"}, "after": {"eV_against_the_top_on_the_structures_mesh": -0.58, "parting_Mo1–O17_Å": 3.76, "bonded": "Mo to 6 Mo; C to 1 Mo (×3); O to 1 Mo (×2); C to 2 Mo; H to 1 Mo; O to 2 Mo (×2)"}}, "at_the_top": {"bonds_to_the_slab_Å": {"Mo1–Mo(s)": [2.63, 2.7, 2.72, 3.05, 3.11, 3.22], "C6–Mo(s)": [2.43], "O7–Mo(s)": [2.12], "C8–Mo(s)": [2.27], "C10–Mo(s)": [2.58, 2.59, 2.67], "C11–Mo(s)": [2.6], "H14–Mo(s)": [2.07], "O15–Mo(s)": [2.17], "O16–Mo(s)": [1.98, 2.12], "O17–Mo(s)": [1.99, 1.99]}, "own_bonds_Å": {"C2–C6": 1.5, "Mo1–O7": 2.06, "C6–O7": 1.41, "C6–C8": 1.43, "C8–C10": 1.45, "C10–C11": 1.51, "C11–H14": 1.15, "Mo1–O15": 2.15, "C10–O15": 1.41, "Mo1–O16": 2.03}, "bader_charge_e": -2.73, "bader_charges_e": {"Mo1": 1.1, "C2": -0.02, "C6": 0.29, "O7": -1.09, "C8": -0.18, "C10": 0.29, "C11": -0.05, "O15": -1.08, "O16": -1.07, "O17": -1.04}, "work_function_eV": {"clean": 4.46, "with_it": 4.0}, "d_band_centre_of_the_bonded_atoms_when_clean_eV": -0.18, "largest_move_of_a_slab_atom_Å": 0.21, "wavenumbers_cm-1": "139i 86 107 122 169 182 182 210 219 244 252 268 280 283 298 343 351 372 419 428 434 505 517 527 531 608 674 777 807 922 969 999 1023 1030 1119 1194 1230 1308 1342 1365 1369 1411 1475 1512 2297 2582 2928 2951 3025 3029 3043", "structure_Å": "Mo1 0.00 0.00 0.93; C2 0.27 4.06 2.58; H3 0.85 3.55 3.37; H4 1.07 4.58 1.98; H5 -0.39 4.82 3.04; C6 -0.52 3.05 1.79; O7 0.30 2.00 1.35; C8 -1.87 2.79 2.17; H9 -2.32 3.45 2.92; C10 -2.66 1.64 1.75; C11 -3.97 1.46 2.47; H12 -4.21 2.32 3.12; H13 -3.95 0.53 3.06; H14 -4.90 1.26 1.81; O15 -2.05 0.41 1.45; O16 0.33 -1.91 1.52; O17 2.58 -0.28 1.25; Mo(s) -0.53 -0.91 -1.48; Mo(s) 1.83 0.47 -1.54; Mo(s) -2.51 0.70 -0.64; Mo(s) -0.10 2.13 -0.73; Mo(s) -0.46 -3.09 0.14; Mo(s) 1.90 -1.77 0.11; Mo(s) -2.14 3.68 0.09; Mo(s) -4.51 2.29 0.07; Mo(s) 4.20 -0.27 0.10"}}, "notes": ["Whatever has over nine atoms other than H is in a wider cell than the rest. Each energy is taken against its own cell's clean slab."], "run_times": ["a search for a fragment's poses with the learned potential PET-MAD (116 atoms): 835 s on 16 vCPUs (Intel Xeon).", "a search for a step's saddles with the learned potential PET-MAD (116 atoms): 1,384 s on 16 vCPUs (AMD EPYC).", "rev-vdW-DF2 search for a saddle and its ends in our DFT code, with the learned potential PET-MAD choosing the steps, 2 runs (116 atoms): 836 to 13,525 s each on 16 vCPUs (AMD EPYC, Intel Xeon).", "rev-vdW-DF2 relaxation of a slab in our DFT code (99 atoms): 82 s on 16 vCPUs (AMD EPYC).", "rev-vdW-DF2 single point on a slab in our DFT code, with a search for lower electronic states, 3 runs (99 to 116 atoms): 57 to 2,225 s each on 16 vCPUs (AMD EPYC, Intel Xeon).", "r²SCAN+rVV10 single point on a slab in our DFT code, with a search for lower electronic states, 2 runs (99 to 116 atoms): 197 to 1,036 s each on 16 vCPUs (AMD EPYC, Intel Xeon).", "optB88-vdW single point on a slab in our DFT code, with a search for lower electronic states, 2 runs (99 to 116 atoms): 90 to 163 s each on 16 vCPUs (AMD EPYC, Intel Xeon).", "RPBE single point on a slab in our DFT code, with a search for lower electronic states, 2 runs (99 to 116 atoms): 51 to 75 s each on 16 vCPUs (AMD EPYC).", "searches for saddles and their ends with a learned potential, and not DFT (116 atoms): 34 s on one shared H100.", "rev-vdW-DF2 force constants of an adsorbate by finite differences in our DFT code, 3 runs (116 atoms): 1,180 to 2,723 s each on 16 vCPUs (AMD EPYC, Intel Xeon)."]}